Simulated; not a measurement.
{"formula": "Ba3Sr6Zn", "space_group": "P-3m1", "property": "magnetic ground state among collinear orders", "method": {"name": "r²SCAN", "program": "dft", "known_error": "On metals with no moment on V to Ni or in an f shell in our tests, it told rightly whether a magnet has a net moment or is an antiferromagnet in 4 of 7, gave moments to 7 of 18 that have no magnetic order, and made weak magnets' moments several times too large. Its competing phases and elements may have used any of our builds. Put on one zero, their energies agreed within 0.13 meV per atom in nine of ten, but about one magnetic run in fifty ended in another state."}, "notes": ["The moments are spins alone, and a site's is that within a sphere whose radius is about 0.4 of its atom's shortest bond.", "A label such as Ba1 counts that element's sites, in the structure's order.", "r²SCAN can give a metal moments that are too large, or that the real one lacks, and can choose the wrong order."], "caution": "Some of these results are doubtful; see the notes after them.", "structure": {"cell": {"a": 4.444, "c": 33.001}, "sites": [["Ba", "1a", 0, 0, 0], ["Ba", "2c", 0, 0, 0.3266], ["Sr", "2d", "1/3", "2/3", 0.1107], ["Sr", "2d", "1/3", "2/3", 0.441], ["Sr", "2d", "1/3", "2/3", 0.783], ["Zn", "1b", 0, 0, 0.5]], "relaxed_in": "r²SCAN", "starting_structure": "a calculated one from the Alexandria database"}, "values": {"magnetic_order": "antiferromagnetic", "kind_of_order_is_decided_in_this_method": false, "net_moment_μB_per_formula_unit": 0.0, "site_moments_μB": {"Ba1": [0.33, -0.33], "Sr1": [0.04, -0.04]}}, "ground_state": {"method": "r²SCAN", "program": "dft", "energy_above_hull_meV_per_atom": 30}, "notes_on_the_results": {"notes": ["By their coarse meshes of k-points, the list's energies can be several meV off.", "The magnetic order is undecided, since the lowest states are too close to rank with confidence. One of them has a net moment of 1.7 μB per formula unit, and the values are for another.", "This is the lowest state found from six collinear starts. The list's distances and energies, per magnetic atom, are from rougher runs with fewer k-points, on the structure relaxed from parallel spins. With the two compared states relaxed and with the full k-points, this state lies 3.6 meV per magnetic atom below parallel spins. The atoms that count as magnetic here are 1/3 of the Ba."]}}